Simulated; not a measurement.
{"formula": "CoAs", "space_group": "P6_3/mmc", "property": "magnetic moments under pressure", "method": {"name": "r²SCAN, from cells of slightly less and more volume with the shape and atoms relaxed, at 0 K", "program": "dft", "known_error": "In our tests of r²SCAN on three strongly magnetic metals, the net moment's fall with pressure was within 12% of the measured one in two of them, but three times too small in YFe₂, and in 29 crystals whose d ln m/d ln V was 1 or more, another meta-GGA found no magnetic order in half, and typically differed by a factor of two in the rest."}, "notes": ["The remaining notes are on the crystal's structure and ground state.", "r²SCAN puts the magnetic metals Cr, Fe and Co too low in energy beside many of their compounds, so one that has been made can seem unstable, most of all where that element is among its competing phases."], "caution": "The crystal's structure or ground state is in some doubt; see the notes after the results.", "values": {"log_moment_slope_with_log_volume": 11.0, "hydrostatic_bulk_modulus_GPa": 145}, "measured": ["Measured on CoAs (MnP-type orthorhombic, Pnma): bulk modulus 123 GPa (high-pressure diffraction)."], "structure": {"cell": {"a": 3.541, "c": 4.989}, "sites": [["Co", "2a", 0, 0, 0], ["As", "2c", "1/3", "2/3", 0.25]], "relaxed_in": "r²SCAN", "starting_structure": "a calculated one from the Materials Project"}, "ground_state": {"method": "r²SCAN", "program": "dft", "energy_above_hull_meV_per_atom": 43, "magnetic_order": "antiferromagnetic"}, "notes_on_the_results": {"notes": ["With 2% less and more volume (steps of 0.02 in ln V), and the shape and atoms relaxed, in the same magnetic order, the pressure changes by +3.08 and −2.71 GPa, which is a bulk modulus of 145 GPa. Each 1% of volume changes a by 0.36% and c by 0.29%.", "The integral of the spin density's size, which is 0.32 μB per atom, changes by −22.86% when squeezed and by +20.98% when stretched, so d ln m/d ln V is 10.96.", "The remaining notes are on the crystal's structure and ground state.", "Another structure of this formula, a measured one (COD 9007662) in space group Pnma, lies 26 meV per atom below the crystal.", "DFT often gives a metal weak moments that the real one lacks, so this one's may not be real.", "In its magnetic order, a distortion strains the crystal by up to 0.2%, which is averaged out in the structure that is given."]}, "run_times": {"this_property": ["r²SCAN relaxation in a fixed cell, 7 runs (8 atoms, 840 k-points, spin-polarised): from 14 s (1 step) to 26 s (3 steps) on 16 vCPUs (AMD EPYC), summing to 2.2 min."]}}